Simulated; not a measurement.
{"formula": "Na2ZnSe2", "space_group": "Ibam", "property": "band gap", "method": {"name": "HSE06, without phonons or spin–orbit coupling, but for the values that name the coupling", "program": "dft", "known_error": "In our tests on 150 semiconductors to which it gave 1 to 4 eV, HSE06 missed the measured gap by 0.3 eV on average, and was up to about 1 eV too narrow in ionic ones."}, "notes": ["The change that spin–orbit coupling makes to the gap is from HSE06 made self-consistent with it.", "In our tests on 16 gaps under 4 eV, HSE06 with the coupling was 0.2 eV narrower than measured on average, and it can be 1 eV narrower in an ionic crystal."], "values": {"band_gap_eV": 2.88, "gap_type": "direct", "valence_top_at": "Γ", "conduction_bottom_at": "Γ", "least_direct_gap_eV": 2.88, "band_gap_with_spin_orbit_eV": 2.75, "least_direct_gap_with_spin_orbit_eV": 2.75}, "measured": ["Measured: band gap 2.9 eV (powder, diffuse reflectance)."], "structure": {"cell": {"a": 6.598, "b": 11.713, "c": 6.106}, "sites": [["Na", "8j", 0.1603, 0.3608, 0], ["Zn", "4a", 0, 0, 0.25], ["Se", "8j", 0.2149, 0.1146, 0]], "relaxed_in": "r²SCAN", "starting_structure": "a calculated one from the Materials Project"}, "ground_state": {"method": "r²SCAN", "program": "dft", "energy_above_hull_meV_per_atom": 6, "band_gap_eV": 2.54, "magnetic_order": "none"}, "run_times": {"this_property": ["HSE06 single point with band energies (10 atoms, 48 k-points, bands at 4 k-points): 21 s on 16 vCPUs (Intel Xeon 6975P-C).", "r²SCAN+SOC single point with band energies (10 atoms, 32 k-points, with a search for the band edges over many further k-points): 36 s on 4 vCPUs (Intel Xeon Platinum 8488C).", "HSE06+SOC single point (10 atoms, 48 k-points): 2.9 min on 16 vCPUs (Intel Xeon).", "Together these used 54 vCPU-minutes."]}}